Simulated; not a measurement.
{"formula": "CaHfGe2O7", "space_group": "C2", "property": "Raman spectrum", "method": {"name": "harmonic modes at Γ, from force constants, Born charges and Raman tensors by perturbation theory in r²SCAN, with Placzek's formula for a powder's areas at 532 nm and 300 K, off resonance", "program": "The DFT code, with our own scripts for the modes, their symmetries and their areas", "known_error": "In our tests on 40 insulators, half of 110 measured Raman lines were met within 1.4%, and nine in ten within 7%; the line of largest area was the one that is measured strongest in 8 of 10 crystals (whose spectra we took from memory), and no efficiency was set against a measured one."}, "notes": ["Strongest means of largest area. Widths aren't calculated, and a narrow line may stand taller.", "Only a few kinds of bond are examined in naming a mode's motion, so it may also stretch others.", "Stability away from Γ wasn't calculated.", "The values leave out spin–orbit coupling.", "The remaining notes are on the crystal's structure and ground state.", "The gap in r²SCAN is typically 20 to 30% too narrow, by our tests."], "caution": "Some of these results are doubtful; see the notes after them.", "structure": {"cell": {"a": 6.995, "b": 8.765, "c": 4.871, "beta": 101.55}, "sites": [["Ca", "2a", 0, 0, 0], ["Hf", "2a", 0, 0.6055, 0], ["Ge", "4c", 0.2196, 0.2814, 0.42], ["O", "2b", 0, 0.2098, 0.5], ["O", "4c", 0.1109, 0.7907, 0.2673], ["O", "4c", 0.1874, 0.4514, 0.2303], ["O", "4c", 0.2299, 0.6336, 0.7959]], "relaxed_in": "r²SCAN", "starting_structure": "a calculated one from the Open Quantum Materials Database"}, "values": {"lines_allowed_by_symmetry": 30, "strongest_line_cm-1": 541, "strongest_line_percent_of_area": 14, "strongest_line_efficiency_1e-9_per_cm_per_sr": 37, "total_efficiency_1e-9_per_cm_per_sr": 270, "lines": [{"frequency_cm-1": 42, "symmetry": "B", "area_percent_of_strongest": null, "kinetic_energy_and_motion": "Ca 73%, O 19%"}, {"frequency_cm-1": 112, "symmetry": "B", "area_percent_of_strongest": 5, "kinetic_energy_and_motion": "O 47%, Ge 28%, Hf 19%"}, {"frequency_cm-1": 128, "symmetry": "A", "area_percent_of_strongest": 25, "kinetic_energy_and_motion": "O 63%, Ge 26%; bends Ge₂O₇ groups"}, {"frequency_cm-1": 160, "symmetry": "B", "area_percent_of_strongest": 14, "kinetic_energy_and_motion": "O 58%, Ge 24%"}, {"frequency_cm-1": 163, "symmetry": "A", "area_percent_of_strongest": 16, "kinetic_energy_and_motion": "O 34%, Ge 33%, Ca 22%"}, {"frequency_cm-1": 182, "symmetry": "B", "area_percent_of_strongest": 13, "kinetic_energy_and_motion": "O 53%, Ca 30%"}, {"frequency_cm-1": 189, "symmetry": "B", "area_percent_of_strongest": 9, "kinetic_energy_and_motion": "Hf 36%, Ge 32%, O 24%"}, {"frequency_cm-1": 189, "symmetry": "A", "area_percent_of_strongest": 23, "kinetic_energy_and_motion": "O 75%, Hf 19%; bends Ge₂O₇ groups"}, {"frequency_cm-1": 236, "symmetry": "B", "area_percent_of_strongest": 2, "kinetic_energy_and_motion": "O 68%"}, {"frequency_cm-1": 260, "symmetry": "A", "area_percent_of_strongest": 10, "kinetic_energy_and_motion": "O 40%, Ge 35%, Ca 20%"}, {"frequency_cm-1": 271, "symmetry": "B", "area_percent_of_strongest": 7, "kinetic_energy_and_motion": "O 79%, Ge 20%; bends Ge₂O₇ groups"}, {"frequency_cm-1": 288, "symmetry": "A", "area_percent_of_strongest": 11, "kinetic_energy_and_motion": "O 45%, Ge 22%, Ca 19%"}, {"frequency_cm-1": 304, "symmetry": "B", "area_percent_of_strongest": 5, "kinetic_energy_and_motion": "O 83%; bends Ge₂O₇ groups"}, {"frequency_cm-1": 321, "symmetry": "A", "area_percent_of_strongest": 4, "kinetic_energy_and_motion": "O 57%, Ge 28%; bends Ge₂O₇ groups"}, {"frequency_cm-1": 336, "symmetry": "B", "area_percent_of_strongest": 3, "kinetic_energy_and_motion": "Ge 40%, O 33%, Ca 18%"}, {"frequency_cm-1": 341, "symmetry": "A", "area_percent_of_strongest": 9, "kinetic_energy_and_motion": "O 76%, Ge 18%; bends Ge₂O₇ groups"}, {"frequency_cm-1": 355, "symmetry": "B", "area_percent_of_strongest": 14, "kinetic_energy_and_motion": "O 53%, Ca 23%, Ge 18%"}, {"frequency_cm-1": 382, "symmetry": "A", "area_percent_of_strongest": 38, "kinetic_energy_and_motion": "O 66%, Ge 26%; bends Ge₂O₇ groups"}, {"frequency_cm-1": 413, "symmetry": "A", "area_percent_of_strongest": 70, "kinetic_energy_and_motion": "O 89%; bends Ge₂O₇ groups"}, {"frequency_cm-1": 420, "symmetry": "B", "area_percent_of_strongest": 60, "kinetic_energy_and_motion": "O 89%; bends Ge₂O₇ groups"}, {"frequency_cm-1": 472, "symmetry": "A", "area_percent_of_strongest": 8, "kinetic_energy_and_motion": "O 62%, Ge 37%"}, {"frequency_cm-1": 494, "symmetry": "B", "area_percent_of_strongest": 8, "kinetic_energy_and_motion": "O 87%; bends Ge₂O₇ groups"}, {"frequency_cm-1": 541, "symmetry": "A", "area_percent_of_strongest": 100, "kinetic_energy_and_motion": "O 97%; bends Ge₂O₇ groups"}, {"frequency_cm-1": 735, "symmetry": "B", "area_percent_of_strongest": 15, "kinetic_energy_and_motion": "O 85%, Ge 15%; stretches Ge–O antisymmetrically"}, {"frequency_cm-1": 751, "symmetry": "A", "area_percent_of_strongest": 22, "kinetic_energy_and_motion": "O 88%; stretches Ge–O antisymmetrically"}, {"frequency_cm-1": 753, "symmetry": "B", "area_percent_of_strongest": 14, "kinetic_energy_and_motion": "O 87%; stretches Ge–O"}, {"frequency_cm-1": 791, "symmetry": "B", "area_percent_of_strongest": 72, "kinetic_energy_and_motion": "O 92%; stretches Ge–O"}, {"frequency_cm-1": 791, "symmetry": "A", "area_percent_of_strongest": 44, "kinetic_energy_and_motion": "O 87%; stretches Ge–O antisymmetrically"}, {"frequency_cm-1": 877, "symmetry": "A", "area_percent_of_strongest": 93, "kinetic_energy_and_motion": "O 97%; stretches Ge–O symmetrically"}, {"frequency_cm-1": 893, "symmetry": "B", "area_percent_of_strongest": 14, "kinetic_energy_and_motion": "O 97%; stretches Ge–O antisymmetrically"}], "optical_modes_by_where_symmetry_allows_them": {"Raman and infrared": "14A + 16B"}, "mean_electronic_permittivity": 3.36}, "ground_state": {"method": "r²SCAN", "program": "dft", "energy_above_hull_meV_per_atom": 0, "magnetic_order": "none"}, "notes_on_the_results": {"notes": ["Its lines under 50 cm⁻¹ aren't counted among the strongest, in the shares or in the efficiencies. They lie close to the laser's own line, and their areas go nearly as the inverse square of an unsure frequency. As calculated, and in percent of the strongest line above 50 cm⁻¹, the area is 56 at 42 cm⁻¹.", "The line at 877 cm⁻¹ is 93% as strong as the strongest, so a small error could make them change places.", "In the vibration at 541 cm⁻¹, with the largest move of an atom taken as 0.1 Å, the first-order changes of length include +0.01 to +0.02 Å for Ge–O (1.73 to 1.77 Å long, and changing most at 1.77), −0.01 to +0.06 Å for Hf–O (2.05 to 2.13 Å long, and changing most at 2.07) and −0.09 to −0.01 Å for Ca–O (2.28 to 2.68 Å long, and changing most at 2.28).", "For the three strongest lines above 50 cm⁻¹, the sites with at least 15% of the kinetic energy are: O4 (72%) and O2 (17%) in the A line at 541 cm⁻¹; O3 (42%), O4 (33%) and O2 (22%) in the A line at 877 cm⁻¹; O3 (66%) and O2 (16%) in the B line at 791 cm⁻¹. An element's sites are numbered in the structure's order.", "Polar modes are given at their transverse frequencies, with only the Raman area that is scattered within about 15 cm⁻¹ of those. Their longitudinal and oblique waves scatter at other frequencies, up to 919 cm⁻¹, and are left out of the lines, the total and the shares."]}, "run_times": {"this_property": ["r²SCAN DFPT Γ-point phonons, permittivity and Born charges with their ground state (11 atoms, 75 k-points, further k-points of its own for the field's response): 30 s on 16 vCPUs (AMD EPYC).", "r²SCAN DFPT Raman tensors and χ⁽²⁾ with their ground state (11 atoms, 36 k-points, 80-point k-mesh for the density and further k-points of its own for the field's response): 30 s on 16 vCPUs (AMD EPYC).", "Together these used 16 vCPU-minutes."]}}